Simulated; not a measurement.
{"formula": "CoF3", "space_group": "P3_121", "property": "electric field gradients and quadrupole couplings", "method": {"name": "r²SCAN+U (U = 2.3 eV on Co)", "program": "dft", "known_error": "In our tests on 74 crystals, none a known magnet or with a U, 83 quadrupole couplings lay typically 10% from the measured ones, but small ones can be far off, and in four salts with nearly degenerate d orbitals Fe's Mössbauer splittings were mostly 1.6 to 3 times too large."}, "notes": ["The gradients are for atoms at rest. Vzz is the tensor's principal value of largest size. A coupling is the size of eQVzz/h, for the isotope's tabulated quadrupole moment Q (Stone, IAEA, INDC(NDS)-0833, 2021). A site's number counts its element's sites in the structure's order.", "The gradients are those of the magnetic state, whose order, uneven filling of the orbitals or slight distortion can give a site a gradient or an asymmetry that the structure's symmetry forbids. Where it makes a site's atoms differ, the largest is given. An NQR line leaves out the hyperfine field of that order, which would split it.", "The remaining notes are on the crystal's structure and ground state.", "In our tests on five chlorides and bromides, the gap in r²SCAN with a U was up to 1.5 eV too narrow. We have tested no fluoride, whose gap may be several eV too narrow.", "r²SCAN+U can choose the wrong magnetic order, or give one to a crystal that really has none.", "With a U, an order of the d orbitals can distort a crystal far more than it really does."], "caution": "The crystal's structure or ground state is in some doubt; see the notes after the results.", "structure": {"cell": {"a": 5.385, "c": 6.581}, "sites": [["Co", "3a", 0.3349, 0, "1/3"], ["F", "3b", 0.8188, 0, "5/6"], ["F", "6c", 0.1913, 0.6927, 0.5078]], "relaxed_in": "r²SCAN+U (U = 2.3 eV on Co)", "starting_structure": "a calculated one from the Open Quantum Materials Database"}, "values": {"sites": {"Co": {"Vzz_1e21_V_per_m2": 18.6, "asymmetry": 0.02, "Vzz_axis": "towards a neighbouring F", "isotope": "59Co", "quadrupole_coupling_size_MHz": 189, "highest_NQR_line_MHz": 40.4}, "F1": {"Vzz_1e21_V_per_m2": 15.7, "asymmetry": 0.03}, "F2": {"Vzz_1e21_V_per_m2": 14.8, "asymmetry": 0.12}}}, "ground_state": {"method": "r²SCAN+U", "program": "dft", "energy_above_hull_meV_per_atom": 15, "magnetic_order": "antiferromagnetic"}, "notes_on_the_results": {"notes": ["Among the atoms of Co, Vzz lies along 3 different directions.", "By Löwdin's projections, Co's d orbitals hold 6.68 electrons, and dxy + dx²−y² − (dxz + dyz)/2 − dz² is +0.75, with z along the axis of Vzz. These counts move charge from anions to cations, so they compare only between sites with like neighbours, and to about 0.03 electron. A positive imbalance makes Vzz more positive, but uneven p orbitals, which aren't counted, often outweigh it.", "The remaining notes are on the crystal's structure and ground state.", "The crystal's relaxation began in space group P3 with 12 atoms in the primitive cell, and ended within 0.03 Å of the higher symmetry of space group P3_121.", "The crystal lies 15 meV per atom above another structure of this formula, in space group C2/c.", "The electrons with a U may settle in several states, and this is the lowest that a search found in this cell."]}, "run_times": {"this_property": ["r²SCAN+U single point with electric field gradients (24 atoms, 120 k-points, spin-polarised): 72 s on 16 vCPUs (Intel Xeon).", "r²SCAN+U single point (24 atoms, 120 k-points, spin-polarised): 1.8 min on 16 vCPUs (Intel Xeon).", "Together these used 49 vCPU-minutes."]}}